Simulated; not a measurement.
{"formula": "MgHf2ZrN", "space_group": "P4/mmm", "property": "optical response and colour of a metal", "method": {"name": "r²SCAN", "program": "dft", "known_error": "In our tests on 21 metals, its reflectance near 633 nm missed the measured one by 4 percentage points in the median, but by 19 to 28 in copper, TiN and AuAl₂, and in an earlier test by 38 in VN."}, "notes": ["The spectrum is that of independent particles, without local fields or spin–orbit coupling. The free electrons' damping isn't calculated, but taken as 0.1 eV. The transitions between bands are smeared by 0.1 eV, and their lifetimes, which would smooth peaks and dips, are left out.", "A reflectance is a flat surface's at normal incidence, and the colour is that of its mirror reflection in daylight. They and ε are means over polarisations. The film is free-standing and has that mean ε, and the sunlight is AM1.5G. The sphere is far smaller than the wavelength, and a value for a range is a mean over photon energy. The dip is the lowest clear local minimum from 390 to 750 nm, and its place is only rough.", "The lowest plasmon is taken as the first energy at which ε₁ rises through zero with an ε₂ under 2, or under 5 if that zero is sharp. The strongest peak of energy loss can lie far higher. Over 8 eV ε₁ often grazes zero, so the plasmon can be many eV wide, and another zero could have counted. Its energy hasn't been tested against measurement."], "structure": {"cell": {"a": 4.426, "c": 4.581}, "sites": [["Mg", "1a", 0, 0, 0], ["Hf", "2e", 0, 0.5, 0.5], ["Zr", "1c", 0.5, 0.5, 0], ["N", "1d", 0.5, 0.5, 0.5]], "relaxed_in": "r²SCAN", "starting_structure": "a calculated one from the Alexandria database"}, "values": {"unscreened_plasma_energy_of_free_electrons_eV": 3.89, "least_unscreened_plasma_energy_over_polarisations_eV": 3.7, "polarisation_of_plasmon_and_onset": "along c", "lowest_plasmon_eV": 13.78, "interband_onset_eV": null, "reflectance_percent": {"450 nm": 51, "550 nm": 47, "633 nm": 51, "650 nm": 51}, "permittivity_at_633_nm": {"ε1": 2.0, "ε2": 19}, "dip_in_reflectance": {"wavelength_nm": 550, "reflectance_percent": 47}, "interband_ε2": {"0.5 eV": 16, "0.75 eV": 22, "1 eV": 30, "1.25 eV": 24, "1.5 eV": 20, "2 eV": 18, "3 eV": 15, "5 eV": 6.0}, "colour_CIELAB": {"L*": 75, "a*": 3, "b*": -3, "C*": 4}, "sunlight_absorbed_by_an_opaque_piece_percent": 48, "daylight_through_a_10_nm_film_percent": 27, "width_of_hyperbolic_range_eV": 0.0, "absorption_of_a_small_sphere_in_water_um2_per_um3": {"400 to 700 nm": 14, "700 to 1350 nm": 5.7}, "mean_interband_ε2_from_800_to_2500_nm": 23}, "ground_state": {"method": "r²SCAN", "program": "dft", "energy_above_hull_meV_per_atom": 100, "magnetic_order": "none"}, "notes_on_the_results": {"notes": ["The free electrons' plasma energy is 3.89 eV (3.7 across c and 4.3 along c). The plasmon is given for light polarised along c, where the crystal conducts best. That polarisation's ε₁ first rises through zero at 0.64 eV, but with an ε₂ of 25 that is too damped to count as a plasmon. The lowest zero that is sharp, or has little loss, is the plasmon at 13.78 eV.", "Up to 8 eV, the mean ε₂ of the transitions between bands has local peaks of 30 at 1.0 eV and 6.7 at 7.1 eV. For light polarised along c, the ε₂ of the transitions between bands is already over 1 at 0.3 eV, the lowest energy that is looked at, so no onset is given. A clear window, in which it stays under 1 just above the plasmon, is looked for only where the plasmon lies under 5 eV.", "The absorption of a small sphere of it in water has no strong, clear peak between 0.5 and 5 eV, but rises to 78 μm² per μm³ by 5 eV. The sphere's plasmon needs ε₁ near −3.5 and a small ε₂.", "From 1.11 eV to 1.48 eV, ε₁ is negative for one polarisation and positive for another, and that is the widest of several such stretches. But to count as hyperbolic it has to be larger in size than ε₂ in both, and no such range is 0.05 eV wide. Within that stretch it comes nearest at 1.32 eV, where ε is 3.5 + 23i across c and −0.77 + 26i along c."]}, "run_times": {"this_property": ["r²SCAN single point with independent-particle optics (5 atoms, 640 k-points, 320-point k-mesh for the optics, 82 bands, k·p interpolation between the k-points): 35 s on 4 vCPUs (AMD EPYC)."]}}